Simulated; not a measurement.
{"formula": "BaRhPtBi2", "space_group": "P2_1/m", "property": "orbital make-up of the electronic states", "method": {"name": "r²SCAN+rVV10, with Löwdin's projections of the states", "program": "our DFT code", "known_error": "In our tests on 61 crystals, our DFT code and VASP agreed within 0.05 eV on a centre and 1 point on a share nine times in ten, but another choice of orbitals often changes a share by 10 to 60% of itself, and typically moves a centre by 0.1 eV, or by 0.3 for an early metal's d and 0.7 for a metal's p."}, "notes": ["Our DFT code projects the states on free atoms' orbitals, made orthogonal by Löwdin's method, and our own script averages over energy, so counts and shares are approximate.", "A shell's centre is the mean energy of the middle 80% of its filled states, over all its element's atoms, and its marks are the means around their 10% and 90% points. Its count includes its share of the bonds, so a formally empty shell has one too.", "Energies are from the Fermi level, and states are counted down to −12 eV, or −17 for Ba 5p, Bi 6s and Bi 6p. A shell may have gaps between its marks, so its centre is a mean and needn't be a level. Weight in a distant band can pull a mark far out, and the centre too.", "Densities of states are of both spins, and are converged to about 5%, except beside narrow peaks and in dips. Those at the Fermi level are averaged over about 0.1 eV, so beside a steep edge they take in its tail.", "The rest of the states lies in shells that aren't named, such as most elements' outer s, or in no orbital, as between the atoms. Most metals' empty p shells aren't projected on, so their neighbours' counts and shares take in part of that weight.", "The empty d shell of Ba is projected on for the shares, and not for the counts.", "The d shell of Ba is wide enough to take in part of the neighbours' states, so its weight at the Fermi level can be too high.", "These states are calculated without spin–orbit coupling, which would split Ba 5p, Bi 6p and Pt 5d."], "structure": {"cell": {"a": 4.929, "b": 4.836, "c": 10.673, "beta": 92.07}, "sites": [["Ba", "2e", 0.237, 0.25, 0.243], ["Rh", "2e", 0.8132, 0.25, 0.005], ["Pt", "2e", 0.2591, 0.25, 0.6284], ["Bi", "2e", 0.292, 0.25, 0.8896], ["Bi", "2e", 0.7503, 0.25, 0.5012]], "relaxed_in": "r²SCAN+rVV10", "starting_structure": "a calculated one from the Open Quantum Materials Database"}, "values": {"filled_shells": {"Ba 5p": {"electrons_per_atom": 6.0, "centre_eV": -13.71, "lower_mark_eV": -13.9, "upper_mark_eV": -12.9}, "Rh 4d": {"electrons_per_atom": 8.6, "centre_eV": -2.07, "lower_mark_eV": -3.8, "upper_mark_eV": -0.8}, "Pt 5d": {"electrons_per_atom": 9.2, "centre_eV": -3.25, "lower_mark_eV": -4.6, "upper_mark_eV": -1.7}, "Bi 6s": {"electrons_per_atom": 1.8, "centre_eV": -11.36, "lower_mark_eV": -12.7, "upper_mark_eV": -6.3}, "Bi 6p": {"electrons_per_atom": 3.5, "centre_eV": -3.38, "lower_mark_eV": -5.9, "upper_mark_eV": -0.7}}, "states_at_the_fermi_level_per_eV_per_atom": 0.56, "mean_states_per_eV_per_atom_in_ranges_from_the_fermi_level": {"−1.5 to 0 eV": 0.7, "−0.3 to 0 eV": 0.48, "0 to 0.3 eV": 0.59, "0 to 1.5 eV": 0.45}, "shares_at_the_fermi_level_percent": {"Bi 6p": 33, "Rh 4d": 32, "Ba 5d": 14, "Pt 5d": 10, "Bi 6s": 3, "the rest": 7}, "states_at_the_fermi_level_per_eV_per_atom_of_its_element": {"Ba 5d": 0.4, "Rh 4d": 0.9, "Pt 5d": 0.28, "Bi 6s": 0.047, "Bi 6p": 0.46}}, "ground_state": {"method": "r²SCAN+rVV10", "program": "our DFT code", "energy_above_hull_meV_per_atom": 5, "magnetic_order": "none"}, "notes_on_the_results": {"notes": ["Within 1.5 eV of the Fermi level the density of states, per eV and atom and averaged over about 0.1 eV, is highest (1.15) at the lower end of that range. Within 1.5 eV of the Fermi level it is lowest (0.31) at the upper end of that range."]}, "run_times": {"this_property": ["Our DFT code, r²SCAN+rVV10 single point with density of states, 2 runs (10 atoms, 224 k-points, 1,274-point k-mesh for the density of states): 48 to 61 s each on 16 vCPUs (AMD EPYC).", "Of these, the runs added for the analysis of the shells (methods run: r²SCAN+rVV10) used 13 vCPU-minutes.", "Of these, the runs added for the analysis of the Fermi level (methods run: r²SCAN+rVV10) used 16 vCPU-minutes.", "A calculation may also rest on runs that weren't added for it."]}}